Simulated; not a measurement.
{"step": "CHC* → C2* + H*", "covered_by": "Al*, 16 in the cell, or 15.8 a nm²", "face": "RhAl(110)", "about": "Part of a network of reactions for the thermal atomic layer deposition of RhAl on itself. The slab was cut from the crystal at rev-vdW-DF2's lattice (a = 2.990 Å), and is 6.4 Å thick, with its lowest 50% of atoms held and Al and Rh outermost. In rev-vdW-DF2 it had the lowest surface energy of 8 endings of 5 low-index faces that aren't polar, each in its smallest cell, at chemical potentials midway between those of the film's equilibria with its two neighbouring solids. In rev-vdW-DF2's tests of this slab with Cl, CO and an adatom, a finer k-mesh than the energies' moved an energy of adsorption by up to 0.04 eV (2.3%), a wider cell (where the site was the same) by 0.009 eV (0.5%), and more held layers by 0.06 eV (3.7%), where the percentages are of those energies' mean size.", "method": "Plane-wave PAW DFT in our DFT code. rev-vdW-DF2 made the structures and vibrations, from starts that learned potentials proposed, and r²SCAN+rVV10, optB88-vdW and RPBE are single points on those structures. optB88-vdW is close kin to rev-vdW-DF2, so their agreement shows little. RPBE has no dispersion, so it binds large fragments too weakly, to the slab and to each other. A star marks what is adsorbed. Energies are electronic, with no zero-point energy unless they say so. PET-MAD ran with D3 dispersion. The slab is Al32Rh32, with its lowest 32 atoms held, in a cell of 1.01 nm² by 25 Å, with a dipole correction. Its k-mesh is 2×2 shifted for structures and 3×3 for energies, which are extrapolated from a Gaussian smearing of 0.2 eV. Each energy had a search for lower electronic states. rev-vdW-DF2's also tested for a magnet, and the other methods have spin only where it found one. In a bond or a structure the slab's atoms are marked (s) and the layer's (l), and z is from the slab's highest atom under the layer alone. Atoms count as bonded within 1.22 times the sum of their covalent radii plus 0.1 Å, and hollows of different stacking aren't told apart. Wavenumbers are with the slab held still, so by the reduced mass the stretch of a bond to one of its atoms is too low, by up to about half where that atom is much the lighter. The layer is held still too, so the stretch of a heavy atom's bond to one of its light atoms can be several times too low. The layer serves as the surface. Its atoms stay near their places in the lowest arrangement found in which all touch the slab, and none of the slab's moves by over about 1.8 Å. Each energy is taken against that layer alone. Whatever the equation names is added to the whole layer. Whether such a layer would form, or last at a process's temperature, isn't tested here. Each reactant and product is at its lowest found, in a cell of its own with the whole layer.", "the_layer_alone_in_rev-vdW-DF2": {"copies_by_their_bonds": {"Al to 1 Al and 1 Rh": 4, "Al to 1 Al and 2 Rh": 4, "Al to 2 Al and 1 Rh": 4, "Al to 2 Al": 2, "Al to 2 Al and 2 Rh": 2}, "contacts_of_bonding_length_between_copies": {"Al–Al": 48}}, "search": "The learned potential PET-MAD began 18 scans and 40 guesses with the bonds half made, and refined the lowest. DFT tried 3 of its lowest paths, and a lower one may exist. Moves between sites are taken to be faster than the step.", "known_errors": ["Against 15 barriers of small molecules on Ru, Rh, Ir and NiAl, derived from measurements (three are those of functionals that match molecular beams, one of them RPBE), the mean absolute error was 0.41 eV (46% of the mean size) in rev-vdW-DF2, 0.50 (55%) in r²SCAN+rVV10, 0.35 (39%) in optB88-vdW and 0.16 (18%) in RPBE. On average rev-vdW-DF2 put the 7 from the gas 0.56 eV (77%) too low, the 5 splittings on the surface 0.29 eV (31%) too low and the 3 recombinations 0.28 eV (22%) too high. In rev-vdW-DF2, 29 differences between them of over 0.2 eV (0.87 on average) were 58% off, and 86% had the right sign. So rev-vdW-DF2 missed our pass mark (0.2 eV and 25%, with differences under 50% off and 85% right in sign). RPBE met it. Trends between faces are barely tested. No measured case had a halogen, a precursor or a large ligand, or was on Mo or a silicide.", "That check is of clean faces. Among spectators only two values were checked, water's binding among O on Ru and CO's barrier to burning among O on Rh (with 0.44 of a layer, against the measured 0.5), and the mean absolute error was 0.18 eV (20% of the mean size) in rev-vdW-DF2, 0.33 (37%) in r²SCAN+rVV10, 0.18 (21%) in optB88-vdW and 0.27 (30%) in RPBE. These are too few for a pass.", "A lower arrangement may exist. A fragment that is no step's reactant has seldom had such a start.", "Of 161 random states and tops on covered faces, a search twice as long from another seed found one lower by over 0.1 eV for 29 (18%), by 1.12 eV at most, and only a higher one for 25. It found one for 1 of the 2 that had none.", "In 14 random cases with no spin in the narrower cells, VASP's r²SCAN+rVV10 gave the saddles' heights over their two ends within 0.008 eV of this program's on average (1.0% of their mean size), and 0.04 eV at worst."], "outcome": "The top is a saddle that was converged on DFT's forces, with a negative curvature along its mode. DFT relaxations from its two sides gave the structures before and after it. Those could stop at 0.05 eV/Å, so either may be a shelf and no true minimum.", "top_above_the_reactants_eV": {"covered": {"rev-vdW-DF2": 1.55, "r²SCAN+rVV10": 1.26, "optB88-vdW": 1.63, "RPBE": 1.61, "range": "0.37 eV, 24% of their mean size (0.37 eV without RPBE)"}, "clean": {"rev-vdW-DF2": 1.2, "r²SCAN+rVV10": 1.19, "optB88-vdW": 1.26, "RPBE": 1.27}}, "top_above_the_products_eV": {"covered": {"rev-vdW-DF2": 0.87, "r²SCAN+rVV10": 0.59, "optB88-vdW": 0.98, "RPBE": 1.14, "range": "0.55 eV, 61% of their mean size (0.39 eV without RPBE)"}, "clean": {"rev-vdW-DF2": 1.03, "r²SCAN+rVV10": 1.13, "optB88-vdW": 1.05, "RPBE": 1.02}}, "reaction_energy_eV": {"covered": {"rev-vdW-DF2": 0.68, "r²SCAN+rVV10": 0.67, "optB88-vdW": 0.65, "RPBE": 0.47, "range": "0.21 eV, 34% of their mean size (0.03 eV without RPBE)", "signs": "agree"}, "clean": {"rev-vdW-DF2": 0.17, "r²SCAN+rVV10": 0.06, "optB88-vdW": 0.21, "RPBE": 0.25}}, "rise_of_the_top_from_the_clean_face_eV": {"rev-vdW-DF2": 0.7, "r²SCAN+rVV10": 0.81, "optB88-vdW": 0.46, "RPBE": 0.79, "range": "0.35 eV, 51% of their mean size (0.35 eV without RPBE)", "signs": "agree"}, "rates": {"about": "By transition-state theory, at kT/h over the highest in free energy of the top and the two sides, with no tunnelling, diffusion or count of equivalent paths. Where two fragments meet, a constant is per site, and is to be multiplied by both coverages. The adsorbate's atoms vibrate harmonically on a rigid slab, with imaginary modes and those under 50 cm⁻¹ raised to that, which understates the entropy of what is loosely bound. They leave out the layer's own vibrations and the entropy of its arrangements.", "°C": [200, 300, 400], "forward": {"rev-vdW-DF2_zero_point_change_to_the_top_eV": -0.16, "rev-vdW-DF2_prefactor_over_the_top_at_300_°C_per_s": "1.3e+13", "log10_rate_constant_per_s": {"rev-vdW-DF2": [-1.8, 0.9, 2.8], "r²SCAN+rVV10": [1.3, 3.4, 4.9], "optB88-vdW": [-2.7, 0.2, 2.1], "RPBE": [-2.4, 0.3, 2.3], "range": [4.0, 3.2, 2.8], "range_without_RPBE": [4.0, 3.2, 2.8]}}, "backward": {"rev-vdW-DF2_zero_point_change_to_the_top_eV": -0.03, "rev-vdW-DF2_prefactor_over_the_top_at_300_°C_per_s": "4.0e+12", "log10_rate_constant_per_s": {"rev-vdW-DF2": [3.7, 5.2, 6.3], "r²SCAN+rVV10": [6.6, 7.7, 8.4], "optB88-vdW": [2.5, 4.3, 5.5], "RPBE": [0.7, 2.8, 4.3], "range": [5.9, 4.9, 4.1], "range_without_RPBE": [4.1, 3.4, 2.9]}}}, "in_rev-vdW-DF2": {"apart": {"CHC*": "C to 3 Al; C to 2 Al", "C2*": "C to 3 Al (×2)", "H*": "H to 1 Al"}, "along_the_path": {"before": {"eV_against_the_top_on_the_structures_mesh": -1.51, "parting_C2–H3_Å": 1.1, "bonded": "C to 4 Al; C to 2 Al"}, "top": {"eV_against_the_top_on_the_structures_mesh": 0.0, "parting_C2–H3_Å": 1.57, "bonded": "C to 3 Al; C to 2 Al; H to 2 Al"}, "after": {"eV_against_the_top_on_the_structures_mesh": -0.6, "parting_C2–H3_Å": 2.67, "bonded": "C to 3 Al; C to 2 Al; H to 2 Al"}}, "at_the_top": {"bonds_to_the_slab_Å": {"C1–Al(l)": [1.97, 2.07, 2.1], "C2–Al(l)": [1.96, 2.3], "H3–Al(l)": [1.85, 1.94]}, "own_bonds_Å": {"C1–C2": 1.32}, "bader_charge_e": "not given, as its basins were doubtful", "work_function_eV": {"the_layer_alone": 4.21, "with_it": 4.11}, "wavenumbers_cm-1": "1042i 266 306 380 445 500 782 1186 1469", "structure_Å": "C1 0.00 0.00 3.16; C2 -0.02 1.29 3.47; H3 -1.42 1.99 3.28; Al(l) -1.80 0.52 2.23; Al(l) 1.63 0.11 1.90; Al(l) -0.32 -1.72 2.24; Al(l) 1.06 2.85 2.99; Al(l) -2.38 3.07 1.99"}}, "doubts": ["Some of these results are doubtful; see the notes after them."], "notes_on_the_results": {"doubts": ["CHC* moves an atom of the slab or the layer by 1.55 Å, so it doesn't simply lie on the face as that was cut.", "In rev-vdW-DF2 2 of 5 starts of CHC* didn't stay as they were. The lowest of those moved an atom of the surface by 1.8 Å, 0.09 eV above the given state.", "C2* moves distant atoms of the slab or the layer by up to 0.62 Å, so its energy may include a change of the face itself.", "H* moves an atom of the slab or the layer by 0.92 Å, so it doesn't simply lie on the face as that was cut.", "The top moves an atom of the slab or the layer by 0.91 Å, so it doesn't simply lie on the face as that was cut."]}, "run_times": ["a search for a fragment's layers with the learned potential PET-MAD (84 atoms): 952 s on 16 vCPUs (AMD EPYC).", "anneals by molecular dynamics, and relaxations with a learned potential, and not DFT (80 atoms): 127 s on one shared H100.", "relaxations with a learned potential, and not DFT (80 atoms): 1 s on one shared H100.", "rev-vdW-DF2 relaxation of a slab in our DFT code, 3 runs (80 atoms): 39 to 87 s each on 16 vCPUs (AMD EPYC, Intel Xeon).", "rev-vdW-DF2 single point on a slab in our DFT code, with a search for lower electronic states, 4 runs (80 to 83 atoms): 18 to 243 s each on 16 vCPUs (AMD EPYC).", "a search for a fragment's poses with the learned potential PET-MAD (83 atoms): 193 s on 16 vCPUs (AMD EPYC).", "a search for a step's saddles with the learned potential PET-MAD (83 atoms): 522 s on 16 vCPUs (AMD EPYC).", "rev-vdW-DF2 search for a saddle and its ends in our DFT code, with the learned potential PET-MAD choosing the steps (83 atoms): 2,087 s on 16 vCPUs (Intel Xeon).", "r²SCAN+rVV10 single point on a slab in our DFT code, with a search for lower electronic states, 2 runs (80 to 83 atoms): 91 to 123 s each on 16 vCPUs (AMD EPYC).", "optB88-vdW single point on a slab in our DFT code, with a search for lower electronic states, 2 runs (80 to 83 atoms): 34 to 45 s each on 16 vCPUs (AMD EPYC, Intel Xeon).", "RPBE single point on a slab in our DFT code, with a search for lower electronic states, 2 runs (80 to 83 atoms): 57 to 141 s each on 16 vCPUs (Intel Xeon).", "rev-vdW-DF2 force constants of an adsorbate by finite differences in our DFT code (83 atoms): 393 s on 16 vCPUs (Intel Xeon)."]}